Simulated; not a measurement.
{"material": "amorphous As₄₃Ge₂₇Te₃₀", "family": "infrared chalcogenide glasses", "design": {"base": "As", "second": "Te", "second_percent": 30, "third": "Ge", "third_percent": 27, "fourth": null, "fourth_percent": 0}, "nominal_atomic_percent": {"As": 43.0, "Ge": 27.0, "Te": 30.0}, "method": "One cell of this glass, which learned potentials quenched from the melt and DFT then relaxed. One cell's values scatter about the glass's. The melts were cooled under a load, which was chosen to bring six trial glasses near their measured densities. So fast a quench leaves more disorder than a real glass has, and the composition may really crystallise or unmix. The cells were relaxed in r²SCAN+rVV10 at one k-point, without spin, first by VASP and then more tightly by our DFT code, which moved this cell's atoms by up to 0.85 Å. The density, the neighbours, the spectrum and HSE06's levels are our DFT code's, of the cells as it left them. The moduli, the formation energy and any dielectric constant are VASP's, of the cells as VASP had left them. A cell counts as relaxed if no force is over 0.15 eV/Å. A learned potential proposes how the ions follow a strain or a field, and directions in which it slides are pinned. That can leave one cell's modulus a fifth too high. The moduli are Voigt's averages, an upper bound. Neighbours are counted within 0.4 Å of the sum of their covalent radii but not across four-membered rings, and their means are over the atoms. The mean bond length averages each kind of bond's median. The formation energy is from the elements' crystals and molecules, whose runs had their own cutoff and k-meshes, with no correction. The electrons' responses are plain r²SCAN's. The spectrum is our DFT code's, of independent electrons on a 2×2×2 mesh, with the empty bands raised by HSE06's shift. Tauc's line is fitted where α is 100,000 to 400,000 per cm. The index is at 1550 nm, from that spectrum alone. The index leaves out the defects' absorption, below the Tauc gap or under 0.25 eV in r²SCAN. A nearly gapless cell's index can be a fifth from the others'. In plain r²SCAN this cell's gap is 0.58 eV at Γ, but 0.42 eV on the spectrum's mesh, so a gap at Γ overstates its band gap.", "check_against_measurements": {"summary": "Against measurements on chalcogenide films and glasses, this method's mean error, and its root-mean-square error in a change, were: density 3% low and 4% (32 cases, and 1 with no value); Young's modulus 14% low and 20% (32 cases); index 7% high and 11% (18 cases); dielectric constant κ 4% high and 24% (8 cases, and 2 with no value); Tauc gap 22% low and 29% (27 cases). Over amorphous materials of all sorts, they were 1% high and 2% for 50 bond lengths, and 1% high and 13% for 53 coordination numbers. Between like materials the Tauc gap did no better than predicting no change. There were too few cases to judge dielectric constant κ. No formation energy or thermal conductivity was compared. The check didn't have our DFT code's relaxation, spectra and levels, so the errors with those are untested.", "properties": {"density": {"bar": "met", "least_change_taken_as_resolved": "10%"}, "Young's modulus": {"bar": "missed, with an error in a change of 20%, against a bar of 13% and 44% for predicting no change", "least_change_taken_as_resolved": "22%"}, "refractive index": {"bar": "missed, with an error in a change of 11%, against a bar of 3.5% and 22% for predicting no change", "least_change_taken_as_resolved": "13%"}, "mean bond length": {"bar": "missed, with an error in a change of 2.7% among films, against a bar of 2% and 22% for predicting no change", "least_change_taken_as_resolved": "4%"}, "mean coordination number": {"bar": "missed, with an error in a change of 13% (15% among films), against a bar of 10% and 69% for predicting no change", "least_change_taken_as_resolved": "17%"}}, "failed": {"Tauc gap, between like materials": "an error in a change of 29%, against a bar of 9% and 24% for predicting no change"}}, "atoms_in_the_cell": {"As": 42, "Ge": 27, "Te": 30}, "density_g_per_cm3": 5.151, "youngs_modulus_gpa": null, "mean_coordination": 3.01, "mean_bond_length_angstrom": 2.557, "formation_energy_ev_per_atom": 0.087, "refractive_index": 4.309, "tauc_gap_ev": 0.603, "bulk_modulus_gpa": null, "shear_modulus_gpa": null, "hse06_gap_between_levels_at_gamma_ev": 0.803, "failures": ["It gave no response to a field. As VASP had left it, its ε∞ was very uneven or far too large, as a level in the gap can make it, and is left out."], "structure_from_the_learned_potential": {"cubic_cell_side_angstrom": 14.125, "positions_angstrom": {"As": [[5.42, 4.453, 10.184], [4.257, 11.791, 4.2], [6.573, 8.859, 5.594], [0.798, 6.777, 9.433], [7.506, 2.031, 0.234], [11.341, 8.287, 9.226], [0.752, 6.743, 13.394], [8.346, 3.913, 7.101], [2.852, 9.369, 7.732], [2.677, 13.154, 1.183], [1.941, 10.353, 13.2], [9.547, 7.819, 7.513], [10.852, 7.906, 13.022], [9.346, 10.268, 7.153], [1.835, 2.314, 0.952], [0.382, 3.972, 4.215], [11.246, 1.818, 10.252], [9.124, 8.583, 11.297], [2.04, 2.489, 5.347], [9.487, 5.73, 1.042], [11.08, 10.749, 8.864], [8.39, 2.539, 12.112], [5.195, 4.31, 0.989], [9.478, 11.025, 10.745], [2.926, 9.818, 4.94], [0.049, 9.034, 14.07], [2.91, 1.229, 8.703], [6.211, 11.92, 7.371], [2.597, 13.289, 11.767], [2.23, 3.385, 7.683], [9.501, 0.43, 11.354], [10.507, 6.739, 5.477], [6.634, 11.255, 4.994], [6.458, 7.424, 0.085], [4.195, 12.4, 10.083], [13.404, 8.013, 7.932], [6.505, 4.985, 3.029], [2.125, 13.622, 7.1], [4.186, 3.285, 4.523], [12.719, 9.204, 12.045], [7.674, 6.978, 2.224], [3.333, 8.63, 12.159]], "Ge": [[6.443, 2.301, 7.264], [1.29, 4.434, 1.982], [10.611, 0.438, 13.545], [4.444, 5.821, 4.172], [11.203, 11.123, 12.536], [9.286, 3.287, 1.395], [2.848, 3.394, 12.977], [2.987, 10.676, 1.269], [10.168, 2.386, 8.009], [4.868, 10.302, 11.22], [4.686, 8.329, 4.09], [13.426, 12.265, 3.179], [13.777, 4.222, 9.53], [7.806, 9.298, 13.281], [1.175, 0.681, 10.346], [4.382, 13.094, 6.244], [6.218, 2.256, 10.921], [10.356, 0.489, 4.156], [5.306, 9.645, 7.568], [13.048, 0.156, 6.443], [13.481, 6.837, 11.388], [3.956, 2.501, 2.17], [2.07, 8.834, 10.056], [10.907, 10.691, 5.292], [12.667, 6.149, 6.519], [2.429, 11.64, 8.577], [4.652, 3.896, 7.88]], "Te": [[5.454, 6.047, 6.729], [3.277, 6.099, 1.418], [6.288, 8.642, 9.763], [4.347, 1.111, 12.504], [6.998, 0.595, 9.107], [8.529, 13.824, 0.834], [8.85, 2.597, 3.885], [5.353, 9.651, 1.851], [10.25, 0.002, 6.775], [6.398, 11.478, 12.98], [11.59, 5.177, 10.882], [12.675, 13.002, 13.582], [1.713, 13.447, 3.57], [8.086, 5.649, 12.943], [11.479, 8.57, 3.897], [9.825, 12.156, 3.402], [10.035, 9.922, 0.548], [13.315, 5.696, 1.072], [13.33, 11.577, 5.905], [12.434, 3.455, 7.003], [4.981, 0.038, 1.973], [11.56, 2.675, 0.279], [0.437, 2.659, 11.848], [1.322, 9.482, 2.877], [0.377, 10.933, 10.046], [12.845, 0.832, 3.57], [5.967, 0.785, 5.193], [0.805, 6.318, 5.222], [7.898, 4.985, 9.474], [12.9, 13.918, 9.518]]}}, "structure_relaxed_by_dft": {"cubic_cell_side_angstrom": 14.228, "positions_angstrom": {"As": [[5.472, 4.534, 10.232], [4.235, 11.81, 4.228], [6.523, 8.793, 5.646], [0.812, 6.651, 9.435], [7.686, 2.149, 0.154], [11.445, 8.32, 9.285], [0.922, 6.764, 13.428], [8.045, 4.184, 6.781], [2.967, 9.458, 7.848], [2.69, 13.276, 1.197], [1.912, 10.495, 13.142], [9.619, 7.954, 7.567], [10.95, 7.939, 13.081], [9.416, 10.389, 7.304], [1.926, 2.294, 1.009], [0.361, 3.969, 4.284], [11.45, 1.569, 9.842], [9.236, 8.724, 11.401], [2.022, 2.48, 5.437], [9.46, 5.847, 1.005], [11.214, 10.789, 9.012], [8.653, 2.723, 12.145], [5.356, 4.269, 1.155], [9.718, 11.161, 10.988], [2.759, 9.918, 4.904], [0.046, 9.044, 13.932], [2.94, 1.17, 8.797], [6.278, 11.995, 7.332], [3.0, 13.375, 11.934], [2.111, 3.295, 7.819], [9.859, 0.642, 11.5], [10.551, 6.881, 5.531], [6.61, 11.188, 4.976], [6.458, 7.513, 0.069], [4.425, 12.467, 10.132], [13.522, 8.024, 8.009], [6.563, 5.103, 3.188], [2.123, 13.656, 7.24], [4.144, 3.315, 4.603], [12.85, 9.065, 11.9], [7.656, 7.099, 2.223], [3.365, 8.758, 12.191]], "Ge": [[6.361, 2.444, 7.268], [1.338, 4.415, 2.046], [10.911, 0.639, 13.72], [4.357, 5.868, 4.18], [11.584, 11.154, 12.736], [9.371, 3.4, 1.446], [2.877, 3.369, 13.112], [3.01, 10.743, 1.145], [9.888, 2.735, 7.966], [4.998, 10.375, 11.301], [4.569, 8.4, 4.147], [13.41, 12.408, 3.209], [13.286, 3.403, 9.858], [7.902, 9.36, 13.406], [1.342, 0.499, 10.552], [4.369, 13.134, 6.294], [6.451, 2.407, 10.969], [10.447, 0.55, 4.252], [5.415, 9.695, 7.651], [13.221, 0.196, 6.624], [13.635, 6.705, 11.454], [4.022, 2.47, 2.269], [2.087, 8.706, 10.045], [10.913, 10.899, 5.395], [12.701, 6.197, 6.588], [2.546, 11.71, 8.752], [4.505, 3.947, 7.987]], "Te": [[4.712, 6.265, 6.893], [3.369, 6.006, 1.377], [6.401, 8.704, 9.87], [4.603, 1.2, 12.598], [7.213, 0.802, 9.111], [8.716, 14.058, 0.697], [8.888, 2.614, 3.899], [5.352, 9.672, 1.919], [10.38, 0.198, 6.851], [6.465, 11.54, 13.115], [11.652, 5.09, 11.121], [12.867, 13.219, 13.794], [1.666, 13.531, 3.577], [8.037, 5.703, 13.032], [11.397, 8.763, 3.987], [9.763, 12.357, 3.516], [10.179, 9.94, 0.521], [13.598, 5.812, 1.034], [13.364, 11.725, 5.989], [12.362, 3.604, 6.921], [5.023, 0.02, 1.917], [11.709, 2.914, 0.458], [0.506, 2.308, 12.203], [1.286, 9.614, 2.74], [0.436, 10.781, 10.025], [12.95, 0.829, 3.607], [5.938, 0.805, 5.285], [0.655, 6.384, 5.15], [7.811, 5.207, 9.224], [13.257, 13.774, 9.641]]}}, "structure_as_vasp_had_left_it": {"cubic_cell_side_angstrom": 14.234, "positions_angstrom": {"As": [[5.453, 4.527, 10.233], [4.23, 11.815, 4.205], [6.548, 8.821, 5.626], [0.853, 6.711, 9.45], [7.593, 2.163, 0.253], [11.429, 8.25, 9.273], [0.922, 6.856, 13.484], [8.193, 4.108, 6.95], [2.975, 9.511, 7.858], [2.659, 13.277, 1.204], [1.882, 10.558, 13.178], [9.632, 7.844, 7.537], [10.965, 7.967, 13.05], [9.419, 10.282, 7.258], [1.909, 2.29, 0.951], [0.371, 3.93, 4.252], [11.198, 1.724, 10.172], [9.216, 8.712, 11.373], [2.042, 2.44, 5.398], [9.497, 5.852, 1.062], [11.207, 10.722, 8.97], [8.569, 2.657, 12.208], [5.353, 4.27, 1.115], [9.667, 11.137, 10.909], [2.784, 9.904, 4.917], [0.008, 9.123, 13.982], [2.925, 1.173, 8.807], [6.312, 12.021, 7.297], [3.057, 13.439, 11.954], [2.174, 3.301, 7.765], [9.551, 0.48, 11.527], [10.591, 6.768, 5.508], [6.618, 11.208, 4.938], [6.475, 7.491, 0.039], [4.434, 12.505, 10.137], [13.515, 8.004, 7.998], [6.561, 5.088, 3.158], [2.153, 13.701, 7.199], [4.149, 3.306, 4.571], [12.845, 9.192, 11.926], [7.645, 7.102, 2.222], [3.333, 8.818, 12.229]], "Ge": [[6.416, 2.4, 7.295], [1.318, 4.407, 2.001], [10.746, 0.588, 13.695], [4.372, 5.865, 4.172], [11.494, 11.204, 12.704], [9.356, 3.401, 1.463], [2.907, 3.381, 13.085], [2.993, 10.758, 1.164], [10.031, 2.521, 7.977], [4.98, 10.407, 11.31], [4.589, 8.399, 4.127], [13.416, 12.4, 3.259], [13.863, 4.017, 9.743], [7.882, 9.363, 13.379], [1.28, 0.399, 10.52], [4.403, 13.171, 6.254], [6.403, 2.4, 10.99], [10.458, 0.51, 4.245], [5.432, 9.726, 7.64], [13.161, 0.16, 6.722], [13.671, 6.811, 11.487], [4.009, 2.474, 2.228], [2.061, 8.836, 10.079], [10.948, 10.797, 5.369], [12.757, 6.127, 6.6], [2.553, 11.777, 8.735], [4.571, 3.942, 7.955]], "Te": [[4.888, 6.248, 6.858], [3.349, 6.013, 1.375], [6.355, 8.696, 9.882], [4.662, 1.227, 12.675], [7.133, 0.727, 9.16], [8.618, 14.078, 0.843], [8.976, 2.643, 3.949], [5.351, 9.665, 1.881], [10.338, 0.035, 6.849], [6.479, 11.569, 13.11], [11.802, 5.072, 11.087], [12.793, 13.261, 13.742], [1.665, 13.543, 3.595], [8.124, 5.712, 13.062], [11.497, 8.644, 3.978], [9.766, 12.298, 3.531], [10.152, 9.938, 0.502], [13.566, 5.791, 1.003], [13.363, 11.685, 6.034], [12.513, 3.485, 7.116], [4.997, 0.012, 1.939], [11.632, 2.887, 0.335], [0.537, 2.436, 12.034], [1.28, 9.61, 2.767], [0.4, 10.927, 9.982], [12.945, 0.819, 3.578], [6.025, 0.812, 5.252], [0.73, 6.31, 5.195], [7.861, 5.165, 9.345], [12.946, 14.018, 9.641]]}}, "notes_on_the_results": {"why_null": "Values of youngs_modulus_gpa, bulk_modulus_gpa and shear_modulus_gpa that aren't known to be sound are left out."}, "run_times": ["melt and quench on a learned NEP in LAMMPS, and an anneal on PET-MAD-S 1.6, 6 runs (97 to 101 atoms): 859 to 997 s each on 4 vCPUs (AMD EPYC).", "r²SCAN+rVV10 relaxation in our DFT code, 6 runs (97 to 101 atoms): 57 to 164 s each on 8 vCPUs (AMD EPYC, Intel Xeon).", "r²SCAN optical spectrum and HSE06 levels in our DFT code, 6 runs (97 to 101 atoms): 100 to 128 s each on 16 vCPUs (AMD EPYC)."]}